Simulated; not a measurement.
{"series": "Loss of OSiMe3 from In(OSiMe3)Z2 as a radical, in the gas", "what_changes": "the ligand Z, which stays", "about": "These values are gathered from the members' own records, and the series may have further members that aren't given here. A pair of members is compared in the methods that have both. The methods disagree on it if two put it in opposite orders, each by more than any stated margin, and it's otherwise too close to tell if one is within that margin. Signs are counted likewise. A percentage is null where the mean size is within the margin. Agreement between methods doesn't show that they're right.", "quantities": [{"quantity": "the reaction's enthalpy at 298 K, in kJ/mol", "methods_and_checks": ["Single points, in Gaussian bases, on PBE0-D3(BJ) structures, with shared vibrational and spin–orbit terms. CCSD(T) is in a triple-zeta basis, with MP2's correction to quadruple zeta. A member may never have been made. The check that follows covers only the members that are marked as within it. On 36 measured main-group bond enthalpies (nearly all to H, halogens or alkyls, and none of them to Ga or In), ωB97M-V is off by a mean of 10 kJ/mol (3.1%), and passes the marks that were set beforehand."], "members": [{"member": "InH2(OSiMe3) (Z = H)", "ωB97M-V": 402.2, "PBE0-D3(BJ)": 384.5, "r²SCAN-D4": 381.1, "ωB97M(2)": 410.9, "CCSD(T)": 412.9}, {"member": "InMe2(OSiMe3) (Z = Me)", "ωB97M-V": 410.5, "PBE0-D3(BJ)": 392.2, "r²SCAN-D4": 387.7, "ωB97M(2)": 418.5, "CCSD(T)": 421.3}, {"member": "InCl2(OSiMe3) (Z = Cl)", "ωB97M-V": 359.7, "PBE0-D3(BJ)": 340.4, "r²SCAN-D4": 335.5, "ωB97M(2)": 369.1, "CCSD(T)": 369.7}, {"member": "In(OSiMe3)3 (Z = OSiMe3, trimethylsiloxo)", "ωB97M-V": 369.8, "PBE0-D3(BJ)": 351.4, "r²SCAN-D4": 343.3, "ωB97M(2)": 376.1, "CCSD(T)": 379.3}], "agreement": {"margin": 4.0, "all methods": {"on_each_member's_sign": {"agree": 4, "disagree": 0}, "on_each_pair's_order": {"agree": 6, "disagree": 0}}, "PBE0-D3(BJ) against ωB97M-V": {"on_each_member's_sign": {"agree": 4, "disagree": 0}, "on_each_pair's_order": {"agree": 6, "disagree": 0}, "mean_difference": -18.4, "mean_absolute_difference_as_percent_of_the_mean_size": 4.8, "mean_absolute_difference_in_changes_between_members_as_percent_of_their_mean_size": 2.7}, "r²SCAN-D4 against ωB97M-V": {"on_each_member's_sign": {"agree": 4, "disagree": 0}, "on_each_pair's_order": {"agree": 6, "disagree": 0}, "mean_difference": -23.6, "mean_absolute_difference_as_percent_of_the_mean_size": 6.1, "mean_absolute_difference_in_changes_between_members_as_percent_of_their_mean_size": 9.5}, "ωB97M(2) against ωB97M-V": {"on_each_member's_sign": {"agree": 4, "disagree": 0}, "on_each_pair's_order": {"agree": 6, "disagree": 0}, "mean_difference": 8.1, "mean_absolute_difference_as_percent_of_the_mean_size": 2.1, "mean_absolute_difference_in_changes_between_members_as_percent_of_their_mean_size": 5.4}, "CCSD(T) against ωB97M-V": {"on_each_member's_sign": {"agree": 4, "disagree": 0}, "on_each_pair's_order": {"agree": 6, "disagree": 0}, "mean_difference": 10.2, "mean_absolute_difference_as_percent_of_the_mean_size": 2.7, "mean_absolute_difference_in_changes_between_members_as_percent_of_their_mean_size": 2.5}}}, {"quantity": "the length of the bond that breaks, in Å", "methods_and_checks": ["Relaxed in PBE0-D3(BJ), in the DFT code. On 33 measured gas-phase bond lengths, PBE0-D3(BJ) is off by a mean of 0.009 Å (0.5%), and passes the marks that were set beforehand."], "members": [{"member": "InH2(OSiMe3) (Z = H)", "PBE0-D3(BJ)": 1.986}, {"member": "InMe2(OSiMe3) (Z = Me)", "PBE0-D3(BJ)": 2.006}, {"member": "InCl2(OSiMe3) (Z = Cl)", "PBE0-D3(BJ)": 1.945}, {"member": "In(OSiMe3)3 (Z = OSiMe3, trimethylsiloxo)", "PBE0-D3(BJ)": 1.961}]}]}